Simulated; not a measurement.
{"formula": "Ta2Ni21B6", "space_group": "Fm-3m", "property": "dilute substitutional solute", "of": {"solute": "Sc"}, "method": {"name": "r²SCAN supercell, relaxed in a fixed cell and corrected for its strain", "program": "dft", "known_error": "In pure non-magnetic metals, plain r²SCAN missed 22 measured heats of solution by 0.13 eV on average and up to 0.5, 32 changes of volume by 0.6 Å³ and up to 3.8, with transition metals' the worst, and 18 bindings with a vacancy by 0.07 eV and up to 0.2, and all three heats at saturation were 0.3 to 0.7 eV too high; no compound was checked."}, "notes": ["One atom of Sc took the place of one of Ta or Ni or B in a supercell of 116 atoms that repeats every 10.4 Å, and the atoms were relaxed in the fixed cell. Each of five unlike sites was calculated.", "An element's sites are numbered in the order in which the structure lists them.", "The values leave out spin–orbit coupling."], "values": {"replaces": "Ta", "heat_of_solution_from_its_element_eV": -2.42, "chemical_potential_of_the_replaced_atom_for_that_heat_from_its_element_eV": -1.81, "heat_of_solution_at_saturation_eV": -0.03, "change_of_volume_Å3_per_solute_atom": 1.7}, "structure": {"cell": {"a": 10.424}, "sites": [["Ta", "8c", 0.25, 0.25, 0.25], ["Ni", "4a", 0, 0, 0], ["Ni", "32f", 0.3841, 0.3841, 0.3841], ["Ni", "48h", 0, 0.1703, 0.1703], ["B", "24e", 0.2679, 0, 0]], "relaxed_in": "r²SCAN", "starting_structure": "a calculated one from the Materials Project"}, "ground_state": {"method": "r²SCAN", "program": "dft", "energy_above_hull_meV_per_atom": 0, "magnetic_order": "none"}, "notes_on_the_results": {"notes": ["Its heat of solution on Ta is −2.42 eV, counted from hcp Sc (space group P6_3/mmc, ferromagnetic in r²SCAN, unlike the real metal; the moments lower that metal by about 40 meV per Sc atom), so dissolving it gives off heat. That is for the growth of the host that favours the solute most, with a chemical potential, counted from the element at 0 K, of −1.81 eV for Ta, in equilibrium with elemental Ni and solid Ni₃B from the Materials Project. The heat would be −1.92 eV on Ni1, 0.17 eV on Ni3, 1.20 eV on Ni2 and 2.80 eV on B, in the growth that favours each. So those differences needn't be site preferences. The Sc prefers the site of Ta to that of Ni1 by 0.60 eV where the host is grown poorest in Ta, and the site of Ta to that of Ni1 by 0.36 eV where it is poorest in Ni or B. At saturation the heat on Ta is −0.03 eV, with chemical potentials, counted from the elements at 0 K, of −2.16 eV for Sc and −1.57 eV for Ta, in equilibrium with solid Sc₂Ni₂₁B₆ from the Materials Project. With little or no cost even then, it may dissolve far beyond the dilute limit, or form a compound that isn't listed.", "With the Sc on Ta, relaxing moves the nearest atoms: 16 Ni by 0.03 Å outwards. The Sc stays on the site, and as nearest neighbours has 16 Ni at 2.46 to 2.89 Å. By the cell's stress and the host's bulk modulus, each atom of Sc would swell the crystal by 1.7 Å³, or 17% of a mean atom's volume. The Sc has next to no moment.", "On Ni1 the Sc would change the volume by +6.4 Å³, and has 12 Ni at 2.58 Å and 6 B at 2.77 Å. On Ni3 it would change the volume by +8.8 Å³, and has 2 B at 2.29 Å and 10 Ni at 2.42 to 2.66 Å. On Ni2 it would change the volume by +10.3 Å³, and has 3 B at 2.35 Å, 9 Ni at 2.46 to 2.64 Å and 1 Ta at 2.75 Å. On B it would change the volume by +16.9 Å³, and has 9 Ni at 2.23 to 2.62 Å.", "No site between the atoms was calculated. Each cell was relaxed again after the Sc had been pushed 0.3 Å off its place, so that no symmetry could hold it. That gained no more than 0.02 eV. A lower form may still have been missed. Zero-point motion and the entropy of vibrations are left out."]}, "run_times": {"this_property": ["Choice of a supercell, 2 runs: 1 to 2 s each on 16 vCPUs (AMD EPYC).", "r²SCAN single point, 13 runs: from 10 s (29 atoms, 8×8×8 k-mesh) to 9.3 min (116 atoms, 3×3×3 k-mesh, spin-polarised) on 16 vCPUs, summing to 45 min.", "r²SCAN relaxation in a fixed cell, 15 runs (116 atoms, 3×3×3 k-mesh): from 33 s (4 steps) to 11 min (5 steps) on 16 vCPUs, summing to 53 min.", "Together these used 26 vCPU-hours.", "Its runs, timed or not, include those on the perfect crystal, but not any shared ones behind its elements' energies and its competing phases."]}}